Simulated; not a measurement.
{"formula": "InCrSe2", "space_group": "R3m", "property": "optical response and colour of a metal", "method": {"name": "r²SCAN", "program": "dft", "known_error": "In our tests on 21 metals, its reflectance near 633 nm missed the measured one by 4 percentage points in the median, but by 19 to 28 in copper, TiN and AuAl₂, and in an earlier test by 38 in VN."}, "notes": ["The spectrum is that of independent particles, without local fields or spin–orbit coupling. The free electrons' damping isn't calculated, but taken as 0.1 eV. The transitions between bands are smeared by 0.1 eV, and their lifetimes, which would smooth peaks and dips, are left out.", "A reflectance is a flat surface's at normal incidence, and the colour is that of its mirror reflection in daylight. They and ε are means over polarisations. The film is free-standing and has that mean ε, and the sunlight is AM1.5G. The sphere is far smaller than the wavelength, and a value for a range is a mean over photon energy. The dip is the lowest clear local minimum from 390 to 750 nm, and its place is only rough.", "These are the figures of the magnetic order that is given, and can change much with that order. The plasma energy and colour can be far off if the moments are false.", "The lowest plasmon is taken as the first energy at which ε₁ rises through zero with an ε₂ under 2, or under 5 if that zero is sharp. The strongest peak of energy loss can lie far higher. Over 8 eV ε₁ often grazes zero, so the plasmon can be many eV wide, and another zero could have counted. Its energy hasn't been tested against measurement.", "The remaining notes are on the crystal's structure and ground state.", "Without a U, r²SCAN can turn an insulating sulfide or selenide with moments into a metal, as r²SCAN did GaV₄S₈ in our tests, though most such metals had no gap in HSE06 either.", "r²SCAN can give a metal moments that are too large, or that the real one lacks, and can choose the wrong order."], "values": {"unscreened_plasma_energy_of_free_electrons_eV": 1.76, "least_unscreened_plasma_energy_over_polarisations_eV": 1.7, "polarisation_of_plasmon_and_onset": "none, as they are those of the mean ε", "lowest_plasmon_eV": 16.85, "interband_onset_eV": 0.49, "reflectance_percent": {"450 nm": 40, "550 nm": 42, "633 nm": 40, "650 nm": 39}, "permittivity_at_633_nm": {"ε1": 13, "ε2": 11}, "dip_in_reflectance": {"wavelength_nm": 670, "reflectance_percent": 39}, "interband_ε2": {"0.5 eV": 1.1, "0.75 eV": 3.8, "1 eV": 5.7, "1.25 eV": 10, "1.5 eV": 12, "2 eV": 12, "3 eV": 13, "5 eV": 7.9}, "colour_CIELAB": {"L*": 71, "a*": -2, "b*": 2, "C*": 3}, "sunlight_absorbed_by_an_opaque_piece_percent": 59, "daylight_through_a_10_nm_film_percent": 30, "width_of_hyperbolic_range_eV": 0.0, "absorption_of_a_small_sphere_in_water_um2_per_um3": {"400 to 700 nm": 10, "700 to 1350 nm": 3.3}, "mean_interband_ε2_from_800_to_2500_nm": 6.9}, "structure": {"cell": {"a": 3.75, "c": 22.505}, "sites": [["In", "3a", 0, 0, 0], ["Cr", "3a", 0, 0, 0.1659], ["Se", "3a", 0, 0, 0.5596], ["Se", "3a", 0, 0, 0.7707]], "relaxed_in": "r²SCAN", "starting_structure": "a calculated one from the Alexandria database"}, "ground_state": {"method": "r²SCAN", "program": "dft", "energy_above_hull_meV_per_atom": 65, "magnetic_order": "ferromagnetic"}, "notes_on_the_results": {"notes": ["The free electrons' plasma energy is 1.76 eV (1.7 across c and 1.9 along c). The mean ε₁ first rises through zero at 0.39 eV, but with an ε₂ of 4.9 that is too damped to count as a plasmon. With such a loss a zero counts only if its width is under a fifth of its energy, and this one's width is 0.10 eV, which depends on the assumed damping. The lowest zero that is sharp, or has little loss, is the plasmon at 16.85 eV.", "Up to 8 eV, the mean ε₂ of the transitions between bands has local peaks of 14 at 2.3 eV and 15 at 3.4 eV. It first reaches 1 at 0.49 eV. A clear window, in which it stays under 1 just above the plasmon, is looked for only where the plasmon lies under 5 eV.", "At 633 nm, depending on the polarisation, it reflects 42% across c and 38% along c, a contrast of 4 points.", "The absorption of a small sphere of it in water has no strong, clear peak between 0.5 and 5 eV, but rises to 66 μm² per μm³ by 5 eV. The sphere's plasmon needs ε₁ near −3.5 and a small ε₂.", "From 7.60 eV to 8 eV, the highest that is looked at, ε₁ is negative for one polarisation and positive for another. But to count as hyperbolic it has to be larger in size than ε₂ in both, and no such range is 0.05 eV wide. Within that stretch it comes nearest at 7.76 eV, where ε is 0.59 + 3.1i across c and −1.9 + 2.1i along c."]}, "run_times": {"this_property": ["r²SCAN single point with independent-particle optics (4 atoms, 3,136 k-points, 64 bands, k·p interpolation between the k-points, spin-polarised): 40 s on 16 vCPUs (AMD EPYC)."]}}